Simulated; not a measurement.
{"formula": "NaTiSi2O6", "space_group": "P-1", "property": "a calculation that gave no result", "of": {"calculation": "magnetocrystalline anisotropy", "settings": {"functional": "r2SCAN", "self-consistent": false}}, "method": {"name": "magnetocrystalline anisotropy, for the crystal as relaxed in r²SCAN+U (U = 1.4 eV on Ti)", "program": "dft"}, "notes": ["The remaining notes are on the crystal's structure and ground state.", "r²SCAN+U can choose the wrong magnetic order, or give one to a crystal that really has none.", "A U can give moments to a compound with one d electron that really has none, as it does the metal SrVO₃, and VO₂, whose ions really pair.", "With a U, an order of the d orbitals can distort a crystal far more than it really does."], "structure": {"cell": {"a": 5.322, "b": 6.534, "c": 6.663, "alpha": 84.91, "beta": 77.48, "gamma": 77.77}, "sites": [["Na", "2i", 0.243, 0.1974, 0.2981], ["Ti", "2i", 0.255, 0.599, 0.9033], ["Si", "2i", 0.2419, 0.1219, 0.7941], ["Si", "2i", 0.2569, 0.7004, 0.3839], ["O", "2i", 0.0161, 0.1408, 0.657], ["O", "2i", 0.1505, 0.3048, 0.9605], ["O", "2i", 0.1909, 0.6086, 0.6141], ["O", "2i", 0.3022, 0.8866, 0.8898], ["O", "2i", 0.3546, 0.5355, 0.2002], ["O", "2i", 0.481, 0.8455, 0.3598]], "relaxed_in": "r²SCAN+U (U = 1.4 eV on Ti)", "starting_structure": "a measured one from the Crystallography Open Database"}, "ground_state": {"method": "r²SCAN+U", "program": "dft", "energy_above_hull_meV_per_atom": 0, "magnetic_order": "antiferromagnetic"}, "notes_on_the_results": {"notes": ["The anisotropy is not settled, since second variation couldn't be solved, and self-consistent runs alone aren't made for an order of so low a symmetry. The finest k-mesh has 40 points, with a smearing of 0.05 eV.", "The remaining notes are on the crystal's structure and ground state.", "The crystal's relaxation began in space group C2/c with 20 atoms in the primitive cell, and didn't keep that symmetry."]}, "run_times": {"this_calculation": ["r²SCAN single point with force-theorem magnetic anisotropy, stopped by an error (40 atoms, 24 k-points, spin-polarised): 50 s on 16 vCPUs (AMD EPYC).", "r²SCAN single point, 2 runs (40 atoms, spin-polarised): 34 s (24 k-points) and 35 s (40 k-points) on 16 vCPUs (AMD EPYC).", "pymatgen, Ewald sums of magnetic dipoles: 1 s on 4 vCPUs (AMD EPYC).", "Together these used 32 vCPU-minutes."]}}